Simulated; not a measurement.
{"formula": "SrAgAsO4", "space_group": "Cmcm", "property": "point defect", "of": {"defect": "N on O's site", "site": ["O", "8f", 0, 0.2521, 0.5593]}, "method": {"name": "DD-RSH-CAM supercell at one k-point, with the atoms held where r²SCAN left them after a search in PBEsol, and corrected for its size", "program": "VASP 6.6.1, with our DFT code for the band gap and the permittivities, and pydefect 0.10.1 for the correction", "known_error": "Four deep acceptors' levels were 0.4 to 1.2 eV deeper than measured."}, "notes": ["Each charge's spin was chosen at a k-point that splits degenerate levels, and in PBEsol unless another came close there, so a higher one may be the true one. Only the nearest neighbours are listed, so longer bonds may be left out.", "The remaining notes are on the crystal's structure and ground state.", "r²SCAN puts Cu's and Ag's filled d levels too high, so such a compound's gap is typically 0.8 to 1.5 eV too narrow, and can close."], "caution": "Some of these results are doubtful; see the notes after them.", "values": {"host_band_gap_eV": 5.07, "stable_charges": [1, 0, -1], "transition_levels": [{"charges": "+1/0", "above_valence_band_eV": 1.67, "below_conduction_band_eV": 3.4}, {"charges": "0/-1", "above_valence_band_eV": 3.05, "below_conduction_band_eV": 2.02}]}, "structure": {"cell": {"a": 6.1, "b": 9.677, "c": 7.206}, "sites": [["Ag", "4c", 0, 0.3146, 0.25], ["Sr", "4a", 0, 0, 0], ["As", "4c", 0, 0.647, 0.25], ["O", "8f", 0, 0.2521, 0.5593], ["O", "8g", 0.2231, 0.541, 0.25]], "relaxed_in": "r²SCAN", "starting_structure": "a calculated one, made by putting other elements into a structure from the Materials Project or the Crystallography Open Database and relaxing it with the learned potential PET-OMat"}, "ground_state": {"method": "r²SCAN", "program": "our DFT code", "energy_above_hull_meV_per_atom": 37, "magnetic_order": "none"}, "notes_on_the_results": {"notes": ["Charges from +1 to −1 were calculated, in a supercell of 84 atoms whose images lie 9.7 Å apart. There, at one mean-value k-point, away from Γ, VASP relaxed 13 defect structures with PBEsol, and then, with r²SCAN, the best at each charge that the defect held. A relaxation stops, often at its first step in the second functional, once it is predicted to gain under 4 meV more in the first or 8 meV in the second, and that gain is counted. One that runs out of steps may have up to 50 meV left. The size correction (after Kumagai and Oba) uses a static permittivity of 7.4 to 13.7 by axis. Of two sites it is on the one that is lowest at a charge of −1, by 0.27 eV in PBEsol. Its other charges were started only there, and on another site its levels may differ.", "VASP then ran DD-RSH-CAM on three of the defect's structures and on the perfect cell, with the atoms held. Those are the states that were stable in r²SCAN or might become so, and the hybrid hasn't tested any other charge. The valence-band top is the perfect cell's highest level, moved by r²SCAN's step from its k-point to the true top, and the gap of 5.1 eV is DD-RSH-CAM's by our DFT code. DD-RSH-CAM's share of exact exchange falls from 100% at short range to 29% at long range, which is the inverse of the crystal's electronic permittivity, and is half way between at 0.3 Å.", "As the Fermi level rises through the gap, the defect's charge goes from +1 to 0, then −1. (+1/0) lies 1.67 eV above the valence-band top and 3.40 eV below the conduction-band bottom. (0/−1) lies 3.05 eV above the valence-band top and 2.02 eV below the conduction-band bottom.", "Counting from the valence-band top, the study from r²SCAN's energies, in HSE06's gap of 3.1 eV, has (+1/0) at 0.81 eV; (0/−1) at 1.60 eV. That puts (+1/0) 2.32 eV and (0/−1) 1.52 eV below HSE06's conduction-band bottom.", "At a charge of −1, it has 1 As at 1.75 Å, 2 Ag at 2.21 to 2.29 Å and 1 Sr at 2.52 Å, where O had 1 As at 1.69 Å, 1 Ag at 2.31 Å and 1 Sr at 2.48 Å, and lies 0.6 Å off the site, and 2 O atoms have moved 0.6 to 0.7 Å off their sites. At a charge of 0, with one unpaired electron and 78% of the atoms' spin on one N, it has 1 As at 1.80 Å, 2 Ag at 2.21 to 2.49 Å and 1 Sr at 2.63 Å, where O had 1 As at 1.69 Å, 1 Ag at 2.31 Å and 1 Sr at 2.48 Å, and lies 0.4 Å off the site. At a charge of +1, with two unpaired electrons and 61% of the atoms' spin on one N, it has 1 As at 1.85 Å and 2 Ag at 2.14 to 2.43 Å, where O had 1 As at 1.69 Å, 1 Ag at 2.31 Å and 1 Sr at 2.48 Å (of which 1 Sr is now 2.81 Å away), and lies 0.4 Å off the site.", "At a charge of +1, DD-RSH-CAM leaves a force of 1.9 eV/Å, net of any in the perfect cell, on an atom, so that state might gain up to some tenths of an eV by relaxing.", "In the study in r²SCAN, the last hole at a charge of +1 is bound hardly more deeply, if at all, than one that traps itself in the perfect crystal, which gains 0.76 eV with its self-interaction avoided. So it may belong or pass to the host, and that charge may not be stable. In our tests on nine oxides of Zn, Cd or main-group metals, DD-RSH-CAM's gap was always wider than the measured one, by 0.7 eV on average. So this gap may be too wide, and levels may lie nearer one edge or both than is given."]}, "run_times": {"this_property": ["Our DFT code, r²SCAN DFPT permittivity and Born charges with their ground state (14 atoms, 72 k-points, further k-points of its own for the field's response): 13 s on 16 vCPUs (AMD EPYC).", "Our DFT code, RPA@r²SCAN dielectric matrix at one q-point with its ground state (14 atoms, 4 k-points, 887 empty bands, 150 eV screening cutoff): 36 s on 16 vCPUs (Intel Xeon).", "Our DFT code, DD-RSH-CAM single point (14 atoms, 48 k-points): 62 s on 16 vCPUs (Intel Xeon).", "Our DFT code, DD-RSH-CAM's screened stand-in single point with band energies (14 atoms, 48 k-points, bands at 3 k-points): 93 s on 16 vCPUs (Intel Xeon).", "Our DFT code, r²SCAN single point (14 atoms, 48 k-points): 7 s on 4 vCPUs (Intel Xeon).", "Our DFT code, HSE06 single point with band energies (14 atoms, 48 k-points, bands at 3 k-points): 52 s on 16 vCPUs (AMD EPYC).", "Our DFT code, r²SCAN single point with band energies (14 atoms, 90 k-points, bands at 4 k-points): 12 s on 4 vCPUs (Intel Xeon).", "Our DFT code, r²SCAN DFPT Γ-point phonons, permittivity and Born charges with their ground state (14 atoms, 72 k-points, further k-points of its own for the field's response): 6.0 min on 4 vCPUs (AMD EPYC 7R43).", "pydefect, finite-size charge corrections, 14 runs: 2 to 4 s each on 4 vCPUs, summing to 32 s.", "Its runs, timed or not, include those on the perfect crystal, and the semilocal search for the defect's structures."]}}